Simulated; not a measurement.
{"formula": "NiCu2Au4", "space_group": "I4/mmm", "property": "Mössbauer parameters", "of": {"nucleus": "197Au"}, "method": {"name": "r²SCAN", "program": "dft", "known_error": "Those of linear gold(I) were 11 to 38% too small, and those of square-planar gold(III) up to 1.9 mm/s off, most of all where the measured one is near zero."}, "notes": ["Spin–orbit coupling is left out, which can move the gradients at and beside Au. In our tests it moved some heavy elements' by next to nothing, and Bi's in Bi₂Se₃ by over half."], "values": {"sites": {"Au": {"isomer_shift_mm_per_s": null, "quadrupole_splitting_mm_per_s": 1.74, "Vzz_1e21_V_per_m2": 16.3, "asymmetry": 0.14, "Vzz_axis": "at 56° to its shortest bond (to Cu)"}}}, "structure": {"cell": {"a": 5.615, "c": 7.004}, "sites": [["Ni", "2a", 0, 0, 0], ["Cu", "4c", 0, 0.5, 0], ["Au", "8f", 0.25, 0.25, 0.25]], "relaxed_in": "r²SCAN", "starting_structure": "a calculated one from the Alexandria database"}, "ground_state": {"method": "r²SCAN", "program": "dft", "energy_above_hull_meV_per_atom": 66, "magnetic_order": "none"}, "notes_on_the_results": {"notes": ["The parameters are for atoms at rest. Velocities are for the γ ray of 77.3 keV. The splitting has the sign of eQVzz, for the ground level's tabulated quadrupole moment Q of +547 mb (Stone, IAEA, INDC(NDS)-0833, 2021).", "At Au the isomer shift comes out as +1.83 mm/s.", "By Löwdin's projections in the DFT code, Au's d orbitals hold 9.74 electrons, and dxy + dx²−y² − (dxz + dyz)/2 − dz² is −0.06, with z along the axis of Vzz. These counts move charge from anions to cations, so they compare only between sites with like neighbours, and to about 0.03 electron. A positive imbalance makes Vzz more positive, but uneven p orbitals, which aren't counted, often outweigh it.", "The isomer shift is against a source in Pt, from the density at the nucleus by a straight line that is fitted to the measured shifts of 12 sites. It misses those by nearly a fifth of their range, so the shift isn't given as a value."]}, "run_times": {"this_property": ["r²SCAN single point with electric field gradients (7 atoms, 16×16×16 k-mesh): 86 s on 4 vCPUs (Intel Xeon).", "r²SCAN single point with electric field gradients on a coarser k-mesh as a check (7 atoms, 12×12×12 k-mesh): 27 s on 4 vCPUs (Intel Xeon).", "r²SCAN single point (7 atoms, 10×10×10 k-mesh): 35 s on 4 vCPUs (Intel Xeon).", "Together these used 9.9 vCPU-minutes."]}}